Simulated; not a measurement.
{"series": "Core levels after adsorption of Hacac on bare oxides", "what_changes": "the oxide", "about": "These values are gathered from the members' own records, and the series may have further members that aren't given here. A pair of members is compared in the methods that have both. The methods disagree on it if two put it in opposite orders, each by more than any stated margin, and it's otherwise too close to tell if one is within that margin. Signs are counted likewise. A percentage is null where the mean size is within the margin. Agreement between methods doesn't show that they're right.", "quantities": [{"quantity": "O 1s binding energy from the clean face's vacuum level, in eV", "methods_and_checks": ["Plane-wave PAW DFT in VASP 6.6.1, as the difference of total energies with and without a core hole, corrected on a surface for the hole's periodic images. Each functional takes the same structure, which r²SCAN+rVV10 in our DFT code relaxed, mostly from a learned potential's proposal. Each element's binding energies are tied to one measured line, so the functionals' agreement on their size shows little, and it's their changes between members that test them. The runs have a frozen core, and on our test molecules r²SCAN's 2p shifts of Al, Si, P and S were on average 6 to 7% larger than all-electron PySCF's, by up to 0.6 eV, and some metals' were off by as large a share or more. A small shift whose initial- and final-state parts nearly cancel can be off by a larger one. A member with unlike atoms of an element gives the sort that its note names. Unless the quantity names an element, that atom can be of another element from one member to the next, as the one that binds comes first. Outside metals each face has its own zero, its vacuum level, so a change of binding energy between faces includes that of their potentials, and spectra wouldn't show it as it stands. Members can differ in their site and coverage, and their own records have the known errors."], "members": [{"member": "bare MgO(100)", "note": "1s of O in Hacac, bonded to C, and to Mg of the surface; its own record has a doubt. Its energy was slow to settle, probably as electrons drifted into a level that the hole pulls down, so every functional's value may include some or all of that transfer.", "r²SCAN": 537.07, "HSE06": 537.06, "PBEsol": 537.12}, {"member": "bare α-Al₂O₃(0001)", "note": "1s of O in Hacac, bonded to C, and to Al of the surface; its own record has a doubt. Its energy was slow to settle, probably as electrons drifted into a level that the hole pulls down, so every functional's value may include some or all of that transfer.", "HSE06": 538.05}, {"member": "bare anatase TiO₂(101)", "note": "1s of O in Hacac, bonded to C, and to Ti of the surface", "r²SCAN": 537.7, "HSE06": 537.74, "PBEsol": 537.72}, {"member": "bare Cu₂O(111)", "note": "1s of O in Hacac, bonded to C, and to Cu of the surface; its own record has a doubt; its sort is unchecked against measurements. Its energy was slow to settle, probably as electrons drifted into a level that the hole pulls down, so every functional's value may include some or all of that transfer.", "HSE06": 537.49, "PBEsol": 537.57}, {"member": "bare β-Ga₂O₃(010)", "note": "1s of O in Hacac, bonded to C, and to Ga of the surface; its sort is unchecked against measurements", "r²SCAN": 537.76, "HSE06": 537.76, "PBEsol": 537.79}, {"member": "bare monoclinic ZrO₂(-111)", "note": "1s of O in Hacac, bonded to C, and to Zr of the surface; its sort is unchecked against measurements", "r²SCAN": 535.95, "HSE06": 535.88, "PBEsol": 536.09}, {"member": "bare bixbyite In₂O₃(111)", "note": "1s of O in Hacac, bonded to C, and to In of the surface", "r²SCAN": 536.22, "HSE06": 536.15, "PBEsol": 536.32}, {"member": "bare hexagonal La₂O₃(0001)", "note": "1s of O in Hacac, bonded to C, and to La of the surface; its own record has a doubt; its sort is unchecked against measurements. Its energy was slow to settle, as La₂O₃'s is without a hole too.", "r²SCAN": 535.39, "HSE06": 535.34, "PBEsol": 535.5}, {"member": "bare monoclinic HfO₂(-111)", "note": "1s of O in Hacac, bonded to C, and to Hf of the surface; its sort is unchecked against measurements", "r²SCAN": 536.63, "HSE06": 536.59, "PBEsol": 536.73}]}, {"quantity": "shift from free Hacac's O bonded to C, in eV", "methods_and_checks": ["Plane-wave PAW DFT in VASP 6.6.1, as the difference of total energies with and without a core hole, corrected on a surface for the hole's periodic images. Each functional takes the same structure, which r²SCAN+rVV10 in our DFT code relaxed, mostly from a learned potential's proposal. Each element's binding energies are tied to one measured line, so the functionals' agreement on their size shows little, and it's their changes between members that test them. The runs have a frozen core, and on our test molecules r²SCAN's 2p shifts of Al, Si, P and S were on average 6 to 7% larger than all-electron PySCF's, by up to 0.6 eV, and some metals' were off by as large a share or more. A small shift whose initial- and final-state parts nearly cancel can be off by a larger one. A member with unlike atoms of an element gives the sort that its note names. Unless the quantity names an element, that atom can be of another element from one member to the next, as the one that binds comes first. Outside metals each face has its own zero, its vacuum level, so a change of binding energy between faces includes that of their potentials, and spectra wouldn't show it as it stands. Members can differ in their site and coverage, and their own records have the known errors."], "members": [{"member": "bare MgO(100)", "note": "1s of O in Hacac, bonded to C, and to Mg of the surface; counted from free Hacac's O bonded to C; its own record has a doubt. Its energy was slow to settle, probably as electrons drifted into a level that the hole pulls down, so every functional's value may include some or all of that transfer.", "r²SCAN": -0.14, "PBEsol": -0.21}, {"member": "bare α-Al₂O₃(0001)", "note": "1s of O in Hacac, bonded to C, and to Al of the surface; counted from free Hacac's O bonded to C; its own record has a doubt. Its energy was slow to settle, probably as electrons drifted into a level that the hole pulls down, so every functional's value may include some or all of that transfer.", "HSE06": 0.86, "PBEsol": 0.68}, {"member": "bare anatase TiO₂(101)", "note": "1s of O in Hacac, bonded to C, and to Ti of the surface; counted from free Hacac's O bonded to C", "r²SCAN": 0.49, "HSE06": 0.55, "PBEsol": 0.39}, {"member": "bare Cu₂O(111)", "note": "1s of O in Hacac, bonded to C, and to Cu of the surface; counted from free Hacac's O bonded to C; its own record has a doubt; its sort is unchecked against measurements. Its energy was slow to settle, probably as electrons drifted into a level that the hole pulls down, so every functional's value may include some or all of that transfer.", "HSE06": 0.31, "PBEsol": 0.25}, {"member": "bare β-Ga₂O₃(010)", "note": "1s of O in Hacac, bonded to C, and to Ga of the surface; counted from free Hacac's O bonded to C; its sort is unchecked against measurements", "r²SCAN": 0.55, "HSE06": 0.57, "PBEsol": 0.46}, {"member": "bare monoclinic ZrO₂(-111)", "note": "1s of O in Hacac, bonded to C, and to Zr of the surface; counted from free Hacac's O bonded to C; its sort is unchecked against measurements", "r²SCAN": -1.27, "HSE06": -1.31, "PBEsol": -1.24}, {"member": "bare bixbyite In₂O₃(111)", "note": "1s of O in Hacac, bonded to C, and to In of the surface; counted from free Hacac's O bonded to C", "HSE06": -1.04, "PBEsol": -1.01}, {"member": "bare hexagonal La₂O₃(0001)", "note": "1s of O in Hacac, bonded to C, and to La of the surface; counted from free Hacac's O bonded to C; its own record has a doubt; its sort is unchecked against measurements. Its energy was slow to settle, as La₂O₃'s is without a hole too.", "r²SCAN": -1.82, "HSE06": -1.85, "PBEsol": -1.83}, {"member": "bare monoclinic HfO₂(-111)", "note": "1s of O in Hacac, bonded to C, and to Hf of the surface; counted from free Hacac's O bonded to C; its sort is unchecked against measurements", "r²SCAN": -0.58, "HSE06": -0.6, "PBEsol": -0.6}]}, {"quantity": "shift from free Hacac's O bonded to H and C, in eV", "methods_and_checks": ["Plane-wave PAW DFT in VASP 6.6.1, as the difference of total energies with and without a core hole, corrected on a surface for the hole's periodic images. Each functional takes the same structure, which r²SCAN+rVV10 in our DFT code relaxed, mostly from a learned potential's proposal. Each element's binding energies are tied to one measured line, so the functionals' agreement on their size shows little, and it's their changes between members that test them. The runs have a frozen core, and on our test molecules r²SCAN's 2p shifts of Al, Si, P and S were on average 6 to 7% larger than all-electron PySCF's, by up to 0.6 eV, and some metals' were off by as large a share or more. A small shift whose initial- and final-state parts nearly cancel can be off by a larger one. A member with unlike atoms of an element gives the sort that its note names. Unless the quantity names an element, that atom can be of another element from one member to the next, as the one that binds comes first. Outside metals each face has its own zero, its vacuum level, so a change of binding energy between faces includes that of their potentials, and spectra wouldn't show it as it stands. Members can differ in their site and coverage, and their own records have the known errors."], "members": [{"member": "bare MgO(100)", "note": "1s of O in Hacac, bonded to H and C, and to Mg of the surface; counted from free Hacac's O bonded to H and C; its own record has a doubt. Its energy was slow to settle, probably as electrons drifted into a level that the hole pulls down, so every functional's value may include some or all of that transfer.", "HSE06": -0.07}, {"member": "bare α-Al₂O₃(0001)", "note": "1s of O in Hacac, bonded to H and C, and to Al of the surface; counted from free Hacac's O bonded to H and C", "r²SCAN": 1.56, "HSE06": 1.6, "PBEsol": 1.44}, {"member": "bare anatase TiO₂(101)", "note": "1s of O in Hacac, bonded to H and C, and to Ti of the surface; counted from free Hacac's O bonded to H and C", "r²SCAN": 0.6, "HSE06": 0.66}, {"member": "bare Cu₂O(111)", "note": "1s of O in Hacac, bonded to H and C; counted from free Hacac's O bonded to H and C; its own record has a doubt; its sort is unchecked against measurements. Its energy was slow to settle, probably as electrons drifted into a level that the hole pulls down, so every functional's value may include some or all of that transfer. Its values, but for PBEsol's, are from a second start, which stops sooner, with less transfer of electrons, and where a transfer is real the first may be the better.", "HSE06": 0.09}, {"member": "bare β-Ga₂O₃(010)", "note": "1s of O in Hacac, bonded to H and C; counted from free Hacac's O bonded to H and C; its sort is unchecked against measurements", "r²SCAN": -1.32, "HSE06": -1.32, "PBEsol": -1.32}, {"member": "bare monoclinic ZrO₂(-111)", "note": "1s of O in Hacac, bonded to H and C, and to Zr of the surface; counted from free Hacac's O bonded to H and C; its sort is unchecked against measurements", "r²SCAN": -0.91, "HSE06": -0.84, "PBEsol": -0.89}, {"member": "bare bixbyite In₂O₃(111)", "note": "1s of O in Hacac, bonded to H and C, and to In of the surface; counted from free Hacac's O bonded to H and C", "r²SCAN": -1.33, "HSE06": -1.3, "PBEsol": -1.31}, {"member": "bare hexagonal La₂O₃(0001)", "note": "1s of O in Hacac, bonded to H and C, and to La of the surface; counted from free Hacac's O bonded to H and C; its own record has a doubt; its sort is unchecked against measurements. Its energy was slow to settle, as La₂O₃'s is without a hole too.", "r²SCAN": -2.01, "HSE06": -1.95, "PBEsol": -1.99}, {"member": "bare monoclinic HfO₂(-111)", "note": "1s of O in Hacac, bonded to H and C, and to Hf of the surface; counted from free Hacac's O bonded to H and C; its sort is unchecked against measurements", "r²SCAN": -0.7, "HSE06": -0.64, "PBEsol": -0.68}]}, {"quantity": "shift from free Hacac's C bonded to 3 H and C, in eV", "methods_and_checks": ["Plane-wave PAW DFT in VASP 6.6.1, as the difference of total energies with and without a core hole, corrected on a surface for the hole's periodic images. Each functional takes the same structure, which r²SCAN+rVV10 in our DFT code relaxed, mostly from a learned potential's proposal. Each element's binding energies are tied to one measured line, so the functionals' agreement on their size shows little, and it's their changes between members that test them. The runs have a frozen core, and on our test molecules r²SCAN's 2p shifts of Al, Si, P and S were on average 6 to 7% larger than all-electron PySCF's, by up to 0.6 eV, and some metals' were off by as large a share or more. A small shift whose initial- and final-state parts nearly cancel can be off by a larger one. A member with unlike atoms of an element gives the sort that its note names. Unless the quantity names an element, that atom can be of another element from one member to the next, as the one that binds comes first. Outside metals each face has its own zero, its vacuum level, so a change of binding energy between faces includes that of their potentials, and spectra wouldn't show it as it stands. Members can differ in their site and coverage, and their own records have the known errors."], "members": [{"member": "bare MgO(100)", "note": "1s of C in Hacac, bonded to 3 H and C; counted from free Hacac's C bonded to 3 H and C (the one at 290.88 eV in r²SCAN, 1.50 Å from its heavy neighbour). Of its like atoms that share a line, only the one with the hole gives the shift. They differ in the gas, so a step to another member can include a change of atom.", "r²SCAN": -0.42, "HSE06": -0.4}, {"member": "bare α-Al₂O₃(0001)", "note": "1s of C in Hacac, bonded to 3 H and C; the mean of 1 at -0.23 and 1 at -0.11 in r²SCAN; counted from free Hacac's C bonded to 3 H and C (the one at 290.88 eV in r²SCAN, 1.50 Å from its heavy neighbour) and free Hacac's C bonded to 3 H and C (the one at 291.21 eV in r²SCAN, 1.49 Å from its heavy neighbour)", "r²SCAN": -0.17, "HSE06": -0.15, "PBEsol": -0.24}, {"member": "bare anatase TiO₂(101)", "note": "1s of C in Hacac, bonded to 3 H and C; counted from free Hacac's C bonded to 3 H and C (the one at 290.88 eV in r²SCAN, 1.50 Å from its heavy neighbour). Of its like atoms that share a line, only the one with the hole gives the shift. They differ in the gas, so a step to another member can include a change of atom.", "HSE06": -0.03}, {"member": "bare Cu₂O(111)", "note": "1s of C in Hacac, bonded to 3 H and C; counted from free Hacac's C bonded to 3 H and C (the one at 290.88 eV in r²SCAN, 1.50 Å from its heavy neighbour); its own record has a doubt; its sort is unchecked against measurements. Of its like atoms that share a line, only the one with the hole gives the shift. They differ in the gas, so a step to another member can include a change of atom.", "r²SCAN": -0.37, "HSE06": -0.28, "PBEsol": -0.46}, {"member": "bare β-Ga₂O₃(010)", "note": "1s of C in Hacac, bonded to 3 H and C; the mean of 1 at -1.26 and 1 at -0.06 in r²SCAN; counted from free Hacac's C bonded to 3 H and C (the one at 291.21 eV in r²SCAN, 1.49 Å from its heavy neighbour) and free Hacac's C bonded to 3 H and C (the one at 290.88 eV in r²SCAN, 1.50 Å from its heavy neighbour); its sort is unchecked against measurements", "r²SCAN": -0.66, "HSE06": -0.66, "PBEsol": -0.68}, {"member": "bare monoclinic ZrO₂(-111)", "note": "1s of C in Hacac, bonded to 3 H and C; counted from free Hacac's C bonded to 3 H and C (the one at 290.88 eV in r²SCAN, 1.50 Å from its heavy neighbour); its sort is unchecked against measurements. Of its like atoms that share a line, only the one with the hole gives the shift. They differ in the gas, so a step to another member can include a change of atom.", "r²SCAN": -1.05, "HSE06": -1.09, "PBEsol": -1.05}, {"member": "bare bixbyite In₂O₃(111)", "note": "1s of C in Hacac, bonded to 3 H and C; counted from free Hacac's C bonded to 3 H and C (the one at 291.21 eV in r²SCAN, 1.49 Å from its heavy neighbour). Of its like atoms that share a line, only the one with the hole gives the shift. They differ in the gas, so a step to another member can include a change of atom.", "r²SCAN": -1.54, "HSE06": -1.56, "PBEsol": -1.51}, {"member": "bare hexagonal La₂O₃(0001)", "note": "1s of C in Hacac, bonded to 3 H and C; counted from free Hacac's C bonded to 3 H and C (the one at 291.21 eV in r²SCAN, 1.49 Å from its heavy neighbour); its own record has a doubt; its sort is unchecked against measurements. Its energy was slow to settle, as La₂O₃'s is without a hole too. Of its like atoms that share a line, only the one with the hole gives the shift. They differ in the gas, so a step to another member can include a change of atom.", "r²SCAN": -1.75, "HSE06": -1.73, "PBEsol": -1.75}, {"member": "bare monoclinic HfO₂(-111)", "note": "1s of C in Hacac, bonded to 3 H and C; counted from free Hacac's C bonded to 3 H and C (the one at 290.88 eV in r²SCAN, 1.50 Å from its heavy neighbour); its sort is unchecked against measurements. Of its like atoms that share a line, only the one with the hole gives the shift. They differ in the gas, so a step to another member can include a change of atom.", "r²SCAN": -0.88, "HSE06": -0.9, "PBEsol": -0.92}]}, {"quantity": "shift from free Hacac's C bonded to H and 2 C, in eV", "methods_and_checks": ["Plane-wave PAW DFT in VASP 6.6.1, as the difference of total energies with and without a core hole, corrected on a surface for the hole's periodic images. Each functional takes the same structure, which r²SCAN+rVV10 in our DFT code relaxed, mostly from a learned potential's proposal. Each element's binding energies are tied to one measured line, so the functionals' agreement on their size shows little, and it's their changes between members that test them. The runs have a frozen core, and on our test molecules r²SCAN's 2p shifts of Al, Si, P and S were on average 6 to 7% larger than all-electron PySCF's, by up to 0.6 eV, and some metals' were off by as large a share or more. A small shift whose initial- and final-state parts nearly cancel can be off by a larger one. A member with unlike atoms of an element gives the sort that its note names. Unless the quantity names an element, that atom can be of another element from one member to the next, as the one that binds comes first. Outside metals each face has its own zero, its vacuum level, so a change of binding energy between faces includes that of their potentials, and spectra wouldn't show it as it stands. Members can differ in their site and coverage, and their own records have the known errors."], "members": [{"member": "bare MgO(100)", "note": "1s of C in Hacac, bonded to H and 2 C; counted from free Hacac's C bonded to H and 2 C; its own record has a doubt. Its energy was slow to settle, probably as electrons drifted into a level that the hole pulls down, so every functional's value may include some or all of that transfer.", "HSE06": -0.12, "PBEsol": -0.23}, {"member": "bare α-Al₂O₃(0001)", "note": "1s of C in Hacac, bonded to H and 2 C; counted from free Hacac's C bonded to H and 2 C; its own record has a doubt. Its energy was slow to settle, probably as electrons drifted into a level that the hole pulls down, so every functional's value may include some or all of that transfer.", "HSE06": 0.57, "PBEsol": 0.37}, {"member": "bare anatase TiO₂(101)", "note": "1s of C in Hacac, bonded to H and 2 C; counted from free Hacac's C bonded to H and 2 C", "HSE06": 0.36, "PBEsol": 0.21}, {"member": "bare Cu₂O(111)", "note": "1s of C in Hacac, bonded to H and 2 C; counted from free Hacac's C bonded to H and 2 C; its own record has a doubt; its sort is unchecked against measurements. Its energy was slow to settle, probably as electrons drifted into a level that the hole pulls down, so every functional's value may include some or all of that transfer. Its values, but for PBEsol's, are from a second start, which stops sooner, with less transfer of electrons, and where a transfer is real the first may be the better.", "PBEsol": -0.07}, {"member": "bare β-Ga₂O₃(010)", "note": "1s of C in Hacac, bonded to H and 2 C, and to Ga of the surface; counted from free Hacac's C bonded to H and 2 C; its sort is unchecked against measurements", "r²SCAN": -0.18, "HSE06": -0.14, "PBEsol": -0.14}, {"member": "bare monoclinic ZrO₂(-111)", "note": "1s of C in Hacac, bonded to H and 2 C; counted from free Hacac's C bonded to H and 2 C; its sort is unchecked against measurements", "r²SCAN": -1.49, "HSE06": -1.48, "PBEsol": -1.45}, {"member": "bare bixbyite In₂O₃(111)", "note": "1s of C in Hacac, bonded to H and 2 C; counted from free Hacac's C bonded to H and 2 C", "r²SCAN": -1.47, "HSE06": -1.46, "PBEsol": -1.45}, {"member": "bare hexagonal La₂O₃(0001)", "note": "1s of C in Hacac, bonded to H and 2 C, and to La of the surface; counted from free Hacac's C bonded to H and 2 C; its own record has a doubt; its sort is unchecked against measurements. Its energy was slow to settle, as La₂O₃'s is without a hole too.", "r²SCAN": -1.92, "HSE06": -1.87, "PBEsol": -1.88}, {"member": "bare monoclinic HfO₂(-111)", "note": "1s of C in Hacac, bonded to H and 2 C, and to Hf of the surface; counted from free Hacac's C bonded to H and 2 C; its sort is unchecked against measurements", "r²SCAN": -0.78, "HSE06": -0.73, "PBEsol": -0.76}]}, {"quantity": "shift from the substrate's own line, of a surface atom that the species has changed, in eV", "methods_and_checks": ["Plane-wave PAW DFT in VASP 6.6.1, as the difference of total energies with and without a core hole, corrected on a surface for the hole's periodic images. Each functional takes the same structure, which r²SCAN+rVV10 in our DFT code relaxed, mostly from a learned potential's proposal. Each element's binding energies are tied to one measured line, so the functionals' agreement on their size shows little, and it's their changes between members that test them. The runs have a frozen core, and on our test molecules r²SCAN's 2p shifts of Al, Si, P and S were on average 6 to 7% larger than all-electron PySCF's, by up to 0.6 eV, and some metals' were off by as large a share or more. A small shift whose initial- and final-state parts nearly cancel can be off by a larger one. A member with unlike atoms of an element gives the sort that its note names. Unless the quantity names an element, that atom can be of another element from one member to the next, as the one that binds comes first. Outside metals each face has its own zero, its vacuum level, so a change of binding energy between faces includes that of their potentials, and spectra wouldn't show it as it stands. Members can differ in their site and coverage, and their own records have the known errors."], "members": [{"member": "bare MgO(100)", "note": "2p3/2 of surface Mg bonded to 5 O, and to O of the species", "r²SCAN": 0.57, "HSE06": 0.63, "PBEsol": 0.59}, {"member": "bare α-Al₂O₃(0001)", "note": "2p3/2 of surface Al bonded to 3 O, and to O of the species; the mean of 1 at -0.07 and 1 at 0.42 in r²SCAN", "r²SCAN": 0.17, "HSE06": 0.25, "PBEsol": 0.27}, {"member": "bare anatase TiO₂(101)", "note": "2p3/2 of surface Ti bonded to 5 O, and to O of the species; its own record has a doubt. Its energy was slow to settle, probably as electrons drifted into a level that the hole pulls down, so every functional's value may include some or all of that transfer.", "HSE06": -0.17}, {"member": "bare Cu₂O(111)", "note": "2p3/2 of surface Cu bonded to O, and to O of the species; its own record has a doubt; its sort is unchecked against measurements", "r²SCAN": 0.28, "HSE06": 0.28, "PBEsol": 0.27}, {"member": "bare β-Ga₂O₃(010)", "note": "2p3/2 of surface Ga bonded to 3 O, and to O of the species; its sort is unchecked against measurements", "r²SCAN": -0.25, "HSE06": -0.27, "PBEsol": -0.19}, {"member": "bare monoclinic ZrO₂(-111)", "note": "3d5/2 of surface Zr bonded to 6 O, and to O of the species; its sort is unchecked against measurements", "r²SCAN": 0.05, "HSE06": 0.06, "PBEsol": 0.03}, {"member": "bare bixbyite In₂O₃(111)", "note": "3d5/2 of surface In bonded to 5 O, and to O of the species", "PBEsol": 0.1}, {"member": "bare hexagonal La₂O₃(0001)", "note": "1s of surface O bonded to 3 La, and to C of the species; its own record has a doubt; its sort is unchecked against measurements. Its energy was slow to settle, as La₂O₃'s is without a hole too.", "r²SCAN": 2.03, "HSE06": 2.12, "PBEsol": 1.91}, {"member": "bare monoclinic HfO₂(-111)", "note": "4f7/2 of surface Hf bonded to 6 O, and to O of the species; its sort is unchecked against measurements", "r²SCAN": 0.06, "HSE06": 0.09, "PBEsol": 0.04}]}, {"quantity": "C 1s binding energy from the clean face's vacuum level, in eV", "methods_and_checks": ["Plane-wave PAW DFT in VASP 6.6.1, as the difference of total energies with and without a core hole, corrected on a surface for the hole's periodic images. Each functional takes the same structure, which r²SCAN+rVV10 in our DFT code relaxed, mostly from a learned potential's proposal. Each element's binding energies are tied to one measured line, so the functionals' agreement on their size shows little, and it's their changes between members that test them. The runs have a frozen core, and on our test molecules r²SCAN's 2p shifts of Al, Si, P and S were on average 6 to 7% larger than all-electron PySCF's, by up to 0.6 eV, and some metals' were off by as large a share or more. A small shift whose initial- and final-state parts nearly cancel can be off by a larger one. A member with unlike atoms of an element gives the sort that its note names. Unless the quantity names an element, that atom can be of another element from one member to the next, as the one that binds comes first. Outside metals each face has its own zero, its vacuum level, so a change of binding energy between faces includes that of their potentials, and spectra wouldn't show it as it stands. Members can differ in their site and coverage, and their own records have the known errors."], "members": [{"member": "bare anatase TiO₂(101)", "note": "1s of C in Hacac, bonded to O and 2 C; its own record has a doubt. Its energy was slow to settle, probably as electrons drifted into a level that the hole pulls down, so every functional's value may include some or all of that transfer.", "HSE06": 293.48, "PBEsol": 293.03}, {"member": "bare Cu₂O(111)", "note": "1s of C in Hacac, bonded to O and 2 C; its own record has a doubt; its sort is unchecked against measurements. Its energy was slow to settle, probably as electrons drifted into a level that the hole pulls down, so every functional's value may include some or all of that transfer.", "r²SCAN": 291.59, "HSE06": 292.24, "PBEsol": 291.59}, {"member": "bare β-Ga₂O₃(010)", "note": "1s of C in Hacac, bonded to O and 2 C, and to O of the surface; its sort is unchecked against measurements", "r²SCAN": 293.19, "HSE06": 293.28, "PBEsol": 293.2}, {"member": "bare monoclinic ZrO₂(-111)", "note": "1s of C in Hacac, bonded to O and 2 C, and to O of the surface; its sort is unchecked against measurements", "r²SCAN": 292.94, "HSE06": 293.1, "PBEsol": 292.95}, {"member": "bare bixbyite In₂O₃(111)", "note": "1s of C in Hacac, bonded to O and 2 C, and to O of the surface", "r²SCAN": 292.83, "HSE06": 292.96, "PBEsol": 292.85}, {"member": "bare hexagonal La₂O₃(0001)", "note": "1s of C in Hacac, bonded to O and 2 C, and to O of the surface; its own record has a doubt; its sort is unchecked against measurements. Its energy was slow to settle, as La₂O₃'s is without a hole too.", "r²SCAN": 292.28, "HSE06": 292.44, "PBEsol": 292.29}, {"member": "bare monoclinic HfO₂(-111)", "note": "1s of C in Hacac, bonded to H and 2 C, and to Hf of the surface; its sort is unchecked against measurements", "r²SCAN": 289.36, "HSE06": 289.43, "PBEsol": 289.48}]}, {"quantity": "shift from free Hacac's C bonded to O and 2 C, in eV", "methods_and_checks": ["Plane-wave PAW DFT in VASP 6.6.1, as the difference of total energies with and without a core hole, corrected on a surface for the hole's periodic images. Each functional takes the same structure, which r²SCAN+rVV10 in our DFT code relaxed, mostly from a learned potential's proposal. Each element's binding energies are tied to one measured line, so the functionals' agreement on their size shows little, and it's their changes between members that test them. The runs have a frozen core, and on our test molecules r²SCAN's 2p shifts of Al, Si, P and S were on average 6 to 7% larger than all-electron PySCF's, by up to 0.6 eV, and some metals' were off by as large a share or more. A small shift whose initial- and final-state parts nearly cancel can be off by a larger one. A member with unlike atoms of an element gives the sort that its note names. Unless the quantity names an element, that atom can be of another element from one member to the next, as the one that binds comes first. Outside metals each face has its own zero, its vacuum level, so a change of binding energy between faces includes that of their potentials, and spectra wouldn't show it as it stands. Members can differ in their site and coverage, and their own records have the known errors."], "members": [{"member": "bare anatase TiO₂(101)", "note": "1s of C in Hacac, bonded to O and 2 C; counted from free Hacac's C bonded to O and 2 C (the mean of 2 such atoms, at 292.87 eV in r²SCAN); its own record has a doubt. Its energy was slow to settle, probably as electrons drifted into a level that the hole pulls down, so every functional's value may include some or all of that transfer.", "HSE06": 0.44, "PBEsol": 0.18}, {"member": "bare Cu₂O(111)", "note": "1s of C in Hacac, bonded to O and 2 C; counted from free Hacac's C bonded to O and 2 C (the mean of 2 such atoms, at 292.87 eV in r²SCAN); its own record has a doubt; its sort is unchecked against measurements. Its energy was slow to settle, probably as electrons drifted into a level that the hole pulls down, so every functional's value may include some or all of that transfer.", "r²SCAN": -1.28, "HSE06": -0.81, "PBEsol": -1.26}, {"member": "bare β-Ga₂O₃(010)", "note": "1s of C in Hacac, bonded to O and 2 C, and to O of the surface; counted from free Hacac's C bonded to O and 2 C (the one at 292.87 eV in r²SCAN, 1.31, 1.38 and 1.49 Å from its heavy neighbours); its sort is unchecked against measurements", "r²SCAN": 0.32, "HSE06": 0.27, "PBEsol": 0.34}, {"member": "bare monoclinic ZrO₂(-111)", "note": "1s of C in Hacac, bonded to O and 2 C, and to O of the surface; counted from free Hacac's C bonded to O and 2 C (the one at 292.87 eV in r²SCAN, 1.31, 1.38 and 1.49 Å from its heavy neighbours); its sort is unchecked against measurements", "r²SCAN": 0.07, "HSE06": 0.09, "PBEsol": 0.09}, {"member": "bare bixbyite In₂O₃(111)", "note": "1s of C in Hacac, bonded to O and 2 C, and to O of the surface; counted from free Hacac's C bonded to O and 2 C (the one at 292.87 eV in r²SCAN, 1.31, 1.38 and 1.49 Å from its heavy neighbours)", "r²SCAN": -0.04, "HSE06": -0.05}, {"member": "bare hexagonal La₂O₃(0001)", "note": "1s of C in Hacac, bonded to O and 2 C, and to O of the surface; counted from free Hacac's C bonded to O and 2 C (the one at 292.87 eV in r²SCAN, 1.31, 1.38 and 1.49 Å from its heavy neighbours); its own record has a doubt; its sort is unchecked against measurements. Its energy was slow to settle, as La₂O₃'s is without a hole too.", "r²SCAN": -0.59, "HSE06": -0.57, "PBEsol": -0.57}, {"member": "bare monoclinic HfO₂(-111)", "note": "1s of C in Hacac, bonded to O and 2 C, and to O of the surface; counted from free Hacac's C bonded to O and 2 C (the one at 292.87 eV in r²SCAN, 1.31, 1.38 and 1.49 Å from its heavy neighbours); its sort is unchecked against measurements", "r²SCAN": 0.57, "HSE06": 0.58, "PBEsol": 0.57}]}]}